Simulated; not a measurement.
{"formula": "Ag4InGa3", "space_group": "Imm2", "property": "relaxed structure and formation energy", "method": {"name": "r²SCAN", "program": "dft", "known_error": "On alloys and other crystals with few anions or none in our tests, it missed measured formation enthalpies by 0.05 eV per atom and volumes by 1.5% on average. Its competing phases and elements may have used any of our builds. Put on one zero, their energies agreed within 0.13 meV per atom in nine of ten, but about one magnetic run in fifty ended in another state."}, "notes": ["A learned potential took the relaxation's first steps, and DFT finished it. No distortion of lower symmetry was looked for, except any that an order of spins or orbitals brings, so the crystal may be unstable against one.", "The hull is built from a list of measured and predicted phases of these elements, in the same method. Most of those were relaxed by a learned potential and then loosely by DFT, which in a few left the potential's cell as it was.", "In our tests the cohesive energies of 22 transition metals missed by 0.4 eV per atom on average, and a compound carries its elements' errors in proportion.", "The states at the Fermi level are averaged over about 0.1 eV.", "A label such as Ag1 counts that element's sites, in the structure's order.", "The formation energy is relative to fcc Ag, tetragonal In and α-Ga.", "Our list of phases has no other structure of this formula, so none was compared."], "structure": {"cell": {"a": 5.836, "b": 9.883, "c": 5.181}, "sites": [["Ag", "4c", 0.2494, 0, 0], ["Ag", "4d", 0, 0.2494, 0.2305], ["In", "2a", 0, 0, 0.5073], ["Ga", "2b", 0, 0.5, 0.024], ["Ga", "4d", 0, 0.278, 0.7318]], "relaxed_in": "r²SCAN", "before_relaxation": {"source": "a calculated one from the Alexandria database", "space_group": "Imm2", "cell": {"a": 5.907, "b": 10.115, "c": 5.218}, "sites": [["Ag", "4c", 0.25, 0, 0], ["Ag", "4d", 0, 0.2515, 0.2353], ["In", "2a", 0, 0, 0.5027], ["Ga", "2b", 0, 0.5, 0.0209], ["Ga", "4d", 0, 0.2734, 0.7364]]}}, "values": {"formation_energy_eV_per_atom": 0.09, "energy_above_hull_meV_per_atom": 120, "cohesive_energy_eV_per_atom": 2.71, "band_gap_eV": 0.0, "states_at_fermi_level_per_eV_per_atom": 0.33, "unenhanced_sommerfeld_coefficient_mJ_per_K2_per_mol_of_atoms": 0.78, "density_g_per_cm3": 8.4, "volume_Å3_per_atom": 18.68, "magnetic_order": "none", "dimensions_of_bonding": 3, "is_polar": true, "nearest_neighbours_Å": {"Ag–Ga": 2.6, "Ga–Ga": 2.67, "Ag–In": 2.85}, "neighbours": {"Ag1": "6 Ga at 2.87 to 3.41 Å, 6 Ag at 2.91 to 3.20 Å and 2 In at 2.94 and 3.00 Å", "Ag2": "5 Ga at 2.60 to 2.93 Å, 1 In at 2.85 Å and 4 Ag (2 at 3.10 and 2 at 3.20 Å)", "In": "6 Ag (2 at 2.85, 2 at 2.94 and 2 at 3.00 Å) and 4 Ga (2 at 2.92 and 2 at 2.98 Å)", "Ga1": "2 Ga at 2.67 Å, 6 Ag (2 at 2.70, 2 at 2.87 and 2 at 3.08 Å) and 2 In at 2.92 Å", "Ga2": "8 Ag (6 at 2.60 to 2.93 and 2 at 3.41 Å), 1 Ga at 2.67 Å and 1 In at 2.98 Å"}, "lowest_mixture_of_other_formulas": [{"formula": "Ag3In", "space_group": "Pmmn", "share_of_atoms": 0.5, "formation_energy_eV_per_atom": -0.054, "structure_is_by_analogy": true}, {"formula": "Ga", "share_of_atoms": 0.333}, {"formula": "Ag3Ga", "space_group": "R3", "share_of_atoms": 0.167, "formation_energy_eV_per_atom": -0.014, "structure_is_by_analogy": true}], "energy_above_that_mixture_meV_per_atom": 120}, "notes_on_the_results": {"notes": ["No lower state came from starting with parallel spins."]}, "run_times": {"relaxation_and_ground_state": ["The learned potential PET-MAD, first guess at the structure, which DFT may not use (8 atoms): 19 s on 4 vCPUs (AMD EPYC).", "r²SCAN single point, 5 runs (8 atoms): from 16 s (240 k-points, light settings) to 41 s (600 k-points) on 4 vCPUs (Intel Xeon), summing to 2.4 min.", "r²SCAN relaxation, 2 runs (8 atoms): 9 s (245 k-points, 7 steps) and 11 s (600 k-points, 5 steps) on 16 vCPUs (AMD EPYC).", "r²SCAN single point with band energies (8 atoms, 300 k-points, bands at 258 k-points): 11 s on 16 vCPUs (AMD EPYC).", "Together these used 19 vCPU-minutes."]}}